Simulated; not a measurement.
{"conductor": "RhAl (CsCl type)", "boundary": "Σ5 (001) twist boundary", "disorientation_deg": 36.9, "series": ["The resistance of grain boundaries in RhAl (CsCl type): twist on (001)", "The resistance of the Σ5 (001) twist boundary in cubic conductors"], "method": "Landauer transmission at zero bias between two semi-infinite perfect crystals, from plane-wave PAW DFT in our DFT code, in r²SCAN, PBEsol and LAK (the meta-GGA of Lebeda, Aschebrock and Kümmel), all on one structure. The junction's potential comes from a slab of 340 atoms, with about 15 Å or more of each crystal, k-points that span 57 Å or more, Fermi–Dirac occupations at 300 K and no search for lower electronic states. Each crystal's potential comes from a bulk run of its own. The plane waves fade out smoothly around 450 eV in r²SCAN, 360 eV in PBEsol and 570 eV in LAK. The conductance per area, G, is averaged over the electrons' energies at 300 K, with the atoms at rest, and is summed over 565 inequivalent k-points in r²SCAN, which the program refined. With G₁ and G₂ the perfect crystals' ballistic conductances, the specific resistance is 1/G − (1/G₁ + 1/G₂)/2, a formula that takes the arriving electrons' directions to be randomised. 1 fΩ m² is 10⁻¹⁵ Ω m². In r²SCAN, PBEsol and LAK we left out the program's second self-consistent run, at 300 K and on refined k-points.", "structure_found_by": "The clean boundary is flat, ordered and at 0 K. 2,381 trials on interatomic potentials, ranked by the learned potential PET-MAD, proposed its forms, at the crystal's own composition. r²SCAN relaxed the best in a periodic bicrystal, whose boundaries are about 14 Å apart, and this is the lowest that ended soundly, or the simplest that ties with it. It was then set between two perfect crystals at r²SCAN's lattice, which were held at the offset of that bicrystal's grains, and r²SCAN relaxed the 21 Å between them again, in a slab with about 7 Å or more of each.", "tests": "On 15 ordered grain boundaries in 11 conductors, 25 Å of each crystal in the slab changed the resistance by at most 0.5%. Relaxing a region about 10 Å thicker around each of those boundaries changed its resistance by at most 2%. As a second code, SIESTA with TBtrans repeated 200 of our smaller ordered boundaries in PBEsol, on the same structures and by the same formula. Of those, 95 had a guest, and 183 were drawn at random. It gave no result on 2 more. Our DFT code's whole resistance differed from SIESTA's by a median 1.3%, and by at most 20%.", "lab_check": "We found no usable measurement of the resistance of a boundary or fault in such a compound. On elemental metals' clean boundaries this method missed its lab check, as in earlier studies, since real polycrystals resisted up to several times as much.", "results": {"r²SCAN": {"specific_resistance_fOhm_m2": 3.51, "conductance_per_fOhm_m2": 0.1775, "perfect_crystal's_ballistic_conductance_per_fOhm_m2": 0.47, "percent_of_channels_reflected": 62.2, "percent_that_must_reflect_for_want_of_a_channel_at_the_same_wavevector_of_this_cell": 4.0, "program's_estimate_of_the_k_sum's_error_in_the_conductance_percent": 0.7}, "PBEsol": {"specific_resistance_fOhm_m2": 3.37, "conductance_per_fOhm_m2": 0.1833, "perfect_crystal's_ballistic_conductance_per_fOhm_m2": 0.48, "percent_of_channels_reflected": 61.8, "percent_that_must_reflect_for_want_of_a_channel_at_the_same_wavevector_of_this_cell": 4.0, "program's_estimate_of_the_k_sum's_error_in_the_conductance_percent": 0.7}, "LAK": {"specific_resistance_fOhm_m2": 3.84, "conductance_per_fOhm_m2": 0.1653, "perfect_crystal's_ballistic_conductance_per_fOhm_m2": 0.453, "percent_of_channels_reflected": 63.5, "percent_that_must_reflect_for_want_of_a_channel_at_the_same_wavevector_of_this_cell": 4.0, "program's_estimate_of_the_k_sum's_error_in_the_conductance_percent": 0.8}}, "range_across_methods_as_percent_of_their_mean": 13.1, "resistivity_that_one_such_boundary_across_a_line_every_10_nm_would_add_uOhm_cm": {"r²SCAN": 35.1, "PBEsol": 33.7, "LAK": 38.4}, "copper_calculated_likewise": {"boundary": "Σ5 (210)[001] symmetric tilt boundary", "specific_resistance_fOhm_m2": {"r²SCAN": 0.142, "PBEsol": 0.14, "LAK": 0.146}, "this_boundary's_over_that": {"r²SCAN": 25, "PBEsol": 24, "LAK": 26}}, "the_boundary": {"about": "In r²SCAN, for the clean boundary in the periodic bicrystal. A bond joins unlike atoms within 3.22 Å. An atom is disturbed if its neighbours lie, as a root mean square, over a tenth of the shortest bond from their places in either grain.", "lattice_constants_A": [2.979, 2.979, 2.979], "energy_J_m2": 1.664, "excess_volume_A3_per_A2": 0.51, "repeat's_area_A2": 88.7, "the_boundary's_plane_is": "no mirror or glide plane", "disturbed_atoms_per_nm2": 40.6, "net_bonds_missing_per_nm2": 18.0, "shortest_distances_A": {"bicrystal": {"Al–Al": 2.76, "Al–Rh": 2.35, "Rh–Rh": 2.89}, "bulk": {"Al–Al": 2.98, "Al–Rh": 2.58, "Rh–Rh": 2.98}}}, "its_electrons": {"method": "r²SCAN", "percent_reflected_at_0.15_eV_below_the_Fermi_level_at_it_and_0.15_eV_above": [69, 61, 64], "least_and_most_Bader_charge_e": {"between_the_crystals": {"Rh": [-2.51, -1.65], "Al": [1.76, 2.15]}, "in_the_lower_crystal": {"Al": 2.15, "Rh": -2.13}}}, "structure": {"repeat_in_the_plane_A": [[4.7095, 4.7095, 0.0], [-9.419, 9.419, 0.0]], "lower_crystal": {"fills_the_heights_below_A": 2.49, "vectors_A": [[2.8257, -0.9419, 0.0], [0.9419, 2.8257, 0.0], [0.0, 0.0, 2.9785]], "atoms_A": [["Rh", 0.942, 2.826, 6.214], ["Al", 2.826, 3.768, 7.703]]}, "atoms_between_A": [["Rh", 0.943, 2.827, 3.24], ["Rh", 1.884, 5.651, 3.243], ["Rh", -1.884, 3.767, 3.24], ["Rh", -0.94, 6.593, 3.238], ["Rh", -4.709, 4.71, 3.243], ["Rh", -3.767, 7.536, 3.241], ["Rh", -2.825, 10.361, 3.246], ["Rh", -6.594, 8.476, 3.241], ["Rh", -5.651, 11.302, 3.243], ["Rh", -0.001, 0.001, 3.238], ["Al", 2.824, 3.768, 4.732], ["Al", -0.942, 1.885, 4.731], ["Al", 0.001, 4.709, 4.731], ["Al", 0.945, 7.536, 4.732], ["Al", -2.823, 5.652, 4.73], ["Al", -1.881, 8.477, 4.731], ["Al", -5.649, 6.593, 4.732], ["Al", -4.711, 9.42, 4.732], ["Al", -3.77, 12.246, 4.731], ["Al", -7.537, 10.361, 4.73], ["Rh", -6.595, 8.476, 6.212], ["Rh", -1.882, 3.765, 6.211], ["Rh", -0.934, 6.593, 6.203], ["Rh", 0.942, 2.829, 6.213], ["Rh", -0.006, 0.002, 6.203], ["Rh", -4.706, 4.71, 6.22], ["Rh", -5.654, 11.303, 6.22], ["Rh", -3.765, 7.538, 6.213], ["Rh", -2.825, 10.361, 6.225], ["Rh", 1.885, 5.652, 6.23], ["Al", -2.812, 5.651, 7.719], ["Al", -3.774, 12.254, 7.719], ["Al", -7.547, 10.363, 7.721], ["Al", -1.875, 8.47, 7.72], ["Al", -5.644, 6.589, 7.721], ["Al", -4.716, 9.426, 7.722], ["Al", 0.955, 7.532, 7.736], ["Al", 0.002, 4.709, 7.736], ["Al", -0.942, 1.886, 7.736], ["Al", 2.815, 3.772, 7.738], ["Rh", -0.927, 6.595, 9.159], ["Rh", 4.697, 4.709, 9.159], ["Rh", -1.878, 3.766, 9.181], ["Rh", -6.59, 8.471, 9.177], ["Rh", -3.769, 7.544, 9.179], ["Rh", 0.939, 2.829, 9.187], ["Rh", -4.7, 4.706, 9.198], ["Rh", -5.658, 11.308, 9.199], ["Rh", -2.824, 10.361, 9.206], ["Rh", 1.885, 5.652, 9.25], ["Al", -2.845, 5.672, 10.678], ["Al", -7.513, 10.347, 10.682], ["Al", -3.787, 12.224, 10.706], ["Al", -1.861, 8.499, 10.708], ["Al", -5.633, 6.583, 10.728], ["Al", -4.725, 9.43, 10.729], ["Al", -0.994, 1.883, 10.804], ["Al", 0.058, 4.713, 10.808], ["Al", 0.975, 7.523, 10.819], ["Al", 2.792, 3.781, 10.828], ["Rh", -9.349, 9.374, 12.072], ["Rh", -1.005, 6.64, 12.075], ["Rh", -1.877, 3.879, 12.111], ["Rh", 0.929, 2.716, 12.127], ["Rh", -6.59, 8.476, 12.181], ["Rh", -3.767, 7.535, 12.189], ["Rh", -2.825, 10.363, 12.209], ["Rh", -4.667, 4.744, 12.243], ["Rh", -5.688, 11.269, 12.244], ["Rh", 1.89, 5.658, 12.424], ["Al", -1.85, 8.544, 13.635], ["Al", -3.803, 12.185, 13.643], ["Al", -4.63, 9.373, 13.65], ["Al", -5.727, 6.638, 13.649], ["Al", -2.748, 5.714, 13.921], ["Al", -7.574, 10.309, 13.92], ["Al", -1.813, 2.772, 14.191], ["Al", 0.923, 3.865, 14.192], ["Al", 0.084, 6.651, 14.197], ["Al", 3.726, 4.701, 14.206], ["Rh", -2.807, 10.379, 15.417], ["Rh", 2.816, 2.808, 15.598], ["Rh", -3.709, 3.827, 15.597], ["Rh", 1.906, 5.675, 15.631], ["Rh", 0.025, 1.907, 15.652], ["Rh", -0.916, 4.731, 15.66], ["Rh", -4.575, 6.629, 15.712], ["Rh", -5.739, 9.436, 15.729], ["Rh", -1.815, 7.489, 15.767], ["Rh", -8.498, 8.564, 15.765], ["Al", -0.93, 9.476, 17.012], ["Al", -4.672, 11.294, 17.021], ["Al", -6.572, 7.501, 17.031], ["Al", -3.742, 8.553, 17.036], ["Al", 0.977, 3.773, 17.112], ["Al", -1.87, 2.865, 17.111], ["Al", 3.77, 4.71, 17.132], ["Al", 0.045, 6.637, 17.134], ["Al", -7.531, 10.404, 17.162], ["Al", -2.787, 5.653, 17.157], ["Rh", -2.801, 10.383, 18.59], ["Rh", 1.908, 5.674, 18.635], ["Rh", 2.854, 2.841, 18.643], ["Rh", 0.016, 1.909, 18.661], ["Rh", -5.625, 9.437, 18.659], ["Rh", -3.748, 3.798, 18.642], ["Rh", -4.688, 6.62, 18.652], ["Rh", -0.911, 4.73, 18.663], ["Rh", -1.859, 7.571, 18.68], ["Rh", -8.454, 8.486, 18.681], ["Al", -0.921, 9.453, 20.102], ["Al", -3.745, 8.5, 20.103], ["Al", 0.971, 3.784, 20.118], ["Al", -1.865, 2.856, 20.118], ["Al", -4.682, 11.314, 20.103], ["Al", -6.567, 7.557, 20.103], ["Al", 0.016, 6.624, 20.12], ["Al", -2.802, 5.687, 20.118], ["Al", -7.51, 10.371, 20.12], ["Al", 3.8, 4.725, 20.12], ["Rh", 0.022, 1.905, 21.626], ["Rh", -0.915, 4.734, 21.626], ["Rh", -1.861, 7.565, 21.634], ["Rh", -2.801, 10.384, 21.609], ["Rh", -8.451, 8.493, 21.634], ["Rh", 2.85, 2.846, 21.619], ["Rh", 1.908, 5.674, 21.614], ["Rh", -3.743, 3.793, 21.619], ["Rh", -4.688, 6.617, 21.624], ["Rh", -5.624, 9.441, 21.626], ["Al", 0.967, 3.789, 23.103], ["Al", 0.024, 6.618, 23.104], ["Al", -0.917, 9.444, 23.102], ["Al", -6.568, 7.557, 23.103], ["Al", -7.51, 10.382, 23.104], ["Al", 3.793, 4.731, 23.104], ["Al", -1.86, 2.85, 23.103], ["Al", -2.801, 5.676, 23.104], ["Al", -3.743, 8.501, 23.103], ["Al", -4.685, 11.323, 23.102]], "upper_crystal": {"fills_the_heights_above_A": 23.849, "vectors_A": [[2.8257, 0.9419, 0.0], [-0.9419, 2.8257, 0.0], [0.0, 0.0, 2.9785]], "atoms_A": [["Rh", 0.025, 1.907, 18.637], ["Al", 0.967, 3.791, 20.126]]}}, "run_times": ["r²SCAN relaxation between two leads, in our DFT code (240 atoms): 287 s on 32 vCPUs (AMD EPYC).", "r²SCAN transmission in our DFT code (340 atoms): 563 s on one H100.", "PBEsol transmission in our DFT code (340 atoms): 510 s on one H100.", "LAK transmission in our DFT code (340 atoms): 838 s on one H100."]}